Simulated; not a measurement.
{"subject": "Segregation of Pt to the coincidence interface of Ru(0001) with Ti-terminated TiN(111)", "series": ["Guests at the coincidence interface of Ru(0001) with Ti-terminated TiN(111), in which the guest changes", "Pt at the interfaces of Ru (hcp), in which the other material or the faces that meet changes"], "method": "Plane-wave PAW r²SCAN, at a cutoff of 570 eV, with no spin–orbit coupling, zero-point energy or entropy. The periodic cell has 187 sites and one guest for every 1.01 nm² of the interface, 10.8 Å from its images. Its size is fixed, and its second interface, whose atoms are held, is 12.9 Å away across the Ru. The learned potential PET-MAD proposed forms at the interface from 27 starts. r²SCAN relaxed 7 of those forms, mostly the likeliest to be lowest. The perfect crystal, in a cell of 96 sites, was searched likewise. The starts had the guest both on sites and in holes, and an atom that it replaces goes to the perfect crystal. A guest beside a vacancy wasn't tried, and a large one may lie lower there. Nor was it tried on the sites of the TiN or inside that, where it may lie lower. Relaxations ran to 0.015 eV/Å, looser than the program's default, on 4 k-points with a Gaussian smearing of 0.25 eV. Each energy is a single point on 25 k-points, at a smearing of 0.15 eV, with a search for lower electronic states, extrapolated to no smearing. In those the program solves a few k-points and interpolates to the rest, which isn't its default, and the search's trials take a coarser mesh. The other cells' meshes are about as dense. The other methods are such single points on r²SCAN's lowest structures, scaled to their own volume of Ru: PBEsol (480 eV, lengths × 0.9954) and RPBE (480 eV, lengths × 1.0116). Neighbours are an element's atoms up to 1.25 times as far as its nearest. A segregation energy is a form's energy less that of the guest's lowest form in the perfect crystal, so a negative one means that the interface binds it. Whether the guest would dissolve or precipitate isn't tested.", "known_errors": "In our tests on 6 cases at interfaces, twice the area moved the lowest segregation energy by 0.04 eV on average (8% of the mean size, and at most 0.11 eV), and the change in the work of separation by 0.07 eV on average (8% of the mean size, and at most 0.18 eV). Harder searches on other potentials found a form over 0.05 eV lower, in the bulk or at the interface, in none of 20 random cases, and on the faces in 4 of 20. None of those tests had a compound wire or SiO2. ", "lab_check": "Too few measurements could be compared to pass or fail our segregation energies at interfaces. Against the only one, a loosely measured enthalpy at Al's interface with Al₂O₃, r²SCAN bound the guest too weakly, by 57% of the measured size.", "clean_interface": {"method": "r²SCAN", "surface_cells_of_wire_and_partner": [16, 13], "angle_between_their_shortest_lattice_vectors_deg": 13.9, "wire_strain_percent": 0, "partner_principal_strains_percent": [0.3, 0.3], "wire_thickness_A": 12.9, "partner_thickness_A": 9.5, "wire_atoms_in_a_full_layer": 16, "wire_atoms_added_at_the_interface": 0, "wires_outer_layers": [{"atoms": 16, "spacing_from_the_partners_first_layer_A": 2.24}], "pairs_across_the_interface": {"Ru-N": {"shortest_A": 3.45}, "Ru-Ti": {"shortest_A": 2.41, "within_3.67_A": {"pairs_per_nm2": 53.3, "mean_A": 2.99}}}, "work_of_separation_J_m2": 5.19, "work_of_parting_one_layer_within_the_wire_J_m2": 4.95, "found_by": "learned potentials' searches over translations and the number of the wire's atoms, with the lowest forms relaxed in r²SCAN. The orientation and termination were chosen, and the interface was kept sharp."}, "in_the_perfect_crystal": [{"form": "in place of Ru", "r²SCAN": {"site_without_the_guest": {"neighbours": "12 Ru at a mean 2.67 Å", "Voronoi_volume_A3": 13.5}, "guest_to_neighbours_A": {"Ru": [2.67, 2.67, 2.67, 2.67, 2.67, 2.67, 2.72, 2.72, 2.72, 2.72, 2.72, 2.72]}, "guest_Voronoi_volume_A3": 13.9, "largest_move_of_the_host_A": 0.03, "guest_Bader_charge_e": -0.56, "guest_Hirshfeld_moment_muB": 0.0}, "PBEsol": {"guest_Hirshfeld_moment_muB": 0.0}, "RPBE": {"guest_Hirshfeld_moment_muB": 0.0}}], "at_the_interface": [{"form": "in place of Ru, 1.1 Å from the plane", "such_places_per_nm2": 0.99, "r²SCAN": {"site_without_the_guest": {"neighbours": "9 Ru at a mean 2.67 Å, 3 Ti at a mean 2.83 Å and 1 N at a mean 3.45 Å", "Voronoi_volume_A3": 14.0}, "guest_to_neighbours_A": {"Ru": [2.67, 2.67, 2.68, 2.74, 2.75, 2.75, 2.75, 2.75, 2.75], "Ti": [2.75, 2.75, 2.75], "N": [3.32]}, "guest_Voronoi_volume_A3": 14.4, "largest_move_of_the_host_A": 0.04, "guest_Bader_charge_e": -1.01, "guest_Hirshfeld_moment_muB": 0.0, "segregation_energy_eV": -0.69}, "PBEsol": {"guest_Hirshfeld_moment_muB": 0.0}, "RPBE": {"guest_Hirshfeld_moment_muB": 0.0}}, {"form": "in place of Ru, 1.1 Å from the plane", "such_places_per_nm2": 2.96, "r²SCAN": {"site_without_the_guest": {"neighbours": "9 Ru at a mean 2.70 Å, 3 Ti at a mean 2.80 Å and 3 N at a mean 3.81 Å", "Voronoi_volume_A3": 14.2}, "guest_to_neighbours_A": {"Ti": [2.64, 2.66, 2.95], "Ru": [2.7, 2.72, 2.73, 2.74, 2.75, 2.75, 2.76, 2.78, 2.8], "N": [3.56, 3.79, 3.84]}, "guest_Voronoi_volume_A3": 14.6, "largest_move_of_the_host_A": 0.04, "guest_Bader_charge_e": -1.07, "guest_Hirshfeld_moment_muB": 0.0, "segregation_energy_eV": -0.64}}, {"form": "in place of Ru, 1.1 Å from the plane (the roomiest site)", "such_places_per_nm2": 2.96, "r²SCAN": {"site_without_the_guest": {"neighbours": "2 Ti at a mean 2.71 Å, 9 Ru at a mean 2.69 Å and 3 N at a mean 3.95 Å", "Voronoi_volume_A3": 14.3}, "guest_to_neighbours_A": {"Ti": [2.54, 2.81], "Ru": [2.68, 2.69, 2.7, 2.74, 2.74, 2.75, 2.75, 2.75, 2.79], "N": [3.4, 4.05, 4.22]}, "guest_Voronoi_volume_A3": 14.7, "largest_move_of_the_host_A": 0.05, "guest_Bader_charge_e": -1.0, "guest_Hirshfeld_moment_muB": 0.0, "segregation_energy_eV": -0.58}}, {"form": "in place of Ru, 1.1 Å from the plane", "such_places_per_nm2": 2.96, "r²SCAN": {"site_without_the_guest": {"neighbours": "2 Ti at a mean 2.71 Å, 9 Ru at a mean 2.69 Å and 3 N at a mean 3.97 Å", "Voronoi_volume_A3": 14.2}, "guest_to_neighbours_A": {"Ti": [2.54, 2.81], "Ru": [2.67, 2.67, 2.68, 2.71, 2.73, 2.75, 2.77, 2.78, 2.81], "N": [3.39, 4.04]}, "guest_Voronoi_volume_A3": 14.6, "largest_move_of_the_host_A": 0.06, "guest_Bader_charge_e": -0.99, "guest_Hirshfeld_moment_muB": 0.0, "segregation_energy_eV": -0.56}}, {"form": "in place of Ru, 1.1 Å from the plane", "such_places_per_nm2": 2.96, "r²SCAN": {"site_without_the_guest": {"neighbours": "1 Ti at a mean 2.45 Å and 9 Ru at a mean 2.70 Å", "Voronoi_volume_A3": 14.2}, "guest_to_neighbours_A": {"Ti": [2.46, 3.02, 3.06], "Ru": [2.69, 2.69, 2.7, 2.72, 2.74, 2.75, 2.77, 2.77, 2.8]}, "guest_Voronoi_volume_A3": 14.7, "largest_move_of_the_host_A": 0.06, "guest_Bader_charge_e": -1.01, "guest_Hirshfeld_moment_muB": 0.0, "segregation_energy_eV": -0.53}}, {"form": "in place of Ru, 1.2 Å from the plane", "such_places_per_nm2": 2.96, "r²SCAN": {"site_without_the_guest": {"neighbours": "1 Ti at a mean 2.41 Å and 9 Ru at a mean 2.66 Å", "Voronoi_volume_A3": 14.1}, "guest_to_neighbours_A": {"Ti": [2.42], "Ru": [2.65, 2.66, 2.69, 2.69, 2.7, 2.7, 2.7, 2.71, 2.76]}, "guest_Voronoi_volume_A3": 14.6, "largest_move_of_the_host_A": 0.06, "guest_Bader_charge_e": -0.89, "guest_Hirshfeld_moment_muB": 0.0, "segregation_energy_eV": -0.49}}, {"form": "in place of Ru, 3.3 Å from the plane (the tightest site)", "such_places_per_nm2": 2.96, "r²SCAN": {"site_without_the_guest": {"neighbours": "12 Ru at a mean 2.66 Å", "Voronoi_volume_A3": 13.3}, "guest_to_neighbours_A": {"Ru": [2.63, 2.63, 2.64, 2.67, 2.68, 2.69, 2.7, 2.71, 2.71, 2.73, 2.74, 2.75]}, "guest_Voronoi_volume_A3": 13.8, "largest_move_of_the_host_A": 0.06, "guest_Bader_charge_e": -0.54, "guest_Hirshfeld_moment_muB": 0.0, "segregation_energy_eV": -0.02}}], "lowest_form": {"segregation_energy_eV": {"r²SCAN": -0.69, "PBEsol": -0.66, "RPBE": -0.63}, "agreement": "The methods agree on the sign. In r²SCAN, PBEsol and RPBE the interface binds the guest. They span 0.06 eV, or 9% of the largest."}, "cohesion": {"method": "The cell is parted between its two materials by 13 Å of vacuum, with a dipole correction, and relaxed. The change in the work of separation is the guest's energy on the faces less that in its lowest form at the interface (Rice and Wang's measure), so a positive one strengthens it and a negative one embrittles it. This is ideal brittle parting, with no plasticity, and it matters only as far as the guest gathers there. r²SCAN relaxed 3 of the potential's forms on the faces. The two materials stay joined at the cell's second interface.", "lab_check": "This sort missed its lab check, of the sign of a guest's effect on adhesion. With the guest in the lowest form that counted on either face, r²SCAN (in some cases r²SCAN+rVV10) had the right sign in 12 of 13 cases where it lowers a measured adhesion, and in 6 of 11 where it raises one (3 of 11 before we found values on oxides' faces unsound, and stopped counting them). With the guest kept on the wire's face those were 9 of 13 and 9 of 11. Most of the measurements are loose, and a bare face can be far more reactive than a real one.", "doubts": ["Some of these results are doubtful; see the notes after them."], "with_the_guest_on_the_face_of_the_wire": {"form": "in place of Ru, in the outermost plane of the face of Ru", "r²SCAN": {"site_without_the_guest": {"neighbours": "9 Ru at a mean 2.66 Å"}, "guest_to_neighbours_A": {"Ru": [2.71, 2.71, 2.71, 2.72, 2.72, 2.72, 2.72, 2.72, 2.72]}, "largest_move_of_the_host_A": 0.03, "guest_Bader_charge_e": -0.59, "guest_Hirshfeld_moment_muB": 0.0, "change_in_work_function_eV": 0.03, "segregation_energy_eV": -0.68}, "PBEsol": {"guest_Hirshfeld_moment_muB": 0.0}, "RPBE": {"guest_Hirshfeld_moment_muB": 0.0}, "change_in_work_of_separation_eV_per_guest": {"r²SCAN": 0.01, "PBEsol": 0.01, "RPBE": -0.03}, "at_this_coverage": {"r²SCAN": {"J_m2": 0.0, "percent_of_the_clean_work": 0.0}}, "agreement": "In r²SCAN, PBEsol and RPBE the value is within 0.05 eV of zero."}, "with_the_guest_on_the_face_of_the_other_material": {"form": "added, 1.9 Å beyond the outermost plane of the face of TiN", "r²SCAN": {"guest_to_neighbours_A": {"Ti": [2.5, 2.5, 2.5], "N": [3.43, 3.43, 3.44]}, "largest_move_of_the_host_A": 0.04, "guest_Bader_charge_e": -1.2, "guest_Hirshfeld_moment_muB": 0.24, "change_in_work_function_eV": -0.16, "segregation_energy_eV": -1.14}, "PBEsol": {"guest_Hirshfeld_moment_muB": 0.04}, "RPBE": {"guest_Hirshfeld_moment_muB": 0.15}, "change_in_work_of_separation_eV_per_guest": {"r²SCAN": -0.45, "PBEsol": -0.19, "RPBE": -0.68}, "at_this_coverage": {"r²SCAN": {"J_m2": -0.07, "percent_of_the_clean_work": -1.4}}, "agreement": "The methods agree on the sign. In r²SCAN, PBEsol and RPBE it lowers the work of separation of the interface. They span 0.49 eV, or 72% of the largest."}, "notes_on_the_results": {"doubts": ["In r²SCAN, PBEsol and RPBE, on the faces, the cell without the guest is magnetic, and the guest can change its moments.", "The clean Ru parts more easily within itself, so this isn't where the joint would break, and its own atoms may also gain by staying on the other face."]}}, "structure": {"about": "The lowest form at the interface, relaxed in r²SCAN, in Å, from the guest outwards. The interface is normal to z.", "cell": [[10.817, 0.0, 0.0], [-5.409, 9.368, 0.0], [5.409, -3.123, 22.366]], "atoms": "Pt 0.00 0.00 0.00; Ru 2.67 0.04 -0.13; Ru -1.30 -2.33 -0.13; Ru -1.37 2.29 -0.13; Ru 1.37 2.37 -0.10; Ti -1.64 0.49 2.15; Ru -2.74 0.00 -0.10; Ru 1.37 -2.38 -0.10; Ru 0.01 1.57 -2.26; Ti 1.26 1.17 2.15; Ru -1.36 -0.77 -2.26; Ti 0.40 -1.67 2.15; Ru 1.35 -0.79 -2.26; N 0.01 0.00 3.32; Ru 2.69 1.57 -2.27; Ru -2.71 1.54 -2.27; Ru 0.02 -3.12 -2.28; Ti -0.80 3.40 2.09; Ti -2.53 -2.40 2.09; Ti 3.36 -1.00 2.09; Ru 0.00 0.00 -4.37; N -2.88 -0.73 3.30; N 0.83 2.86 3.30; N -2.05 2.17 3.29; N 2.08 -2.14 3.30; N -0.84 -2.88 3.29; N 2.92 0.70 3.29; Ru 0.05 4.69 -0.09; Ru -4.08 -2.30 -0.09; Ru 4.04 -2.39 -0.10; Ru -1.33 3.89 -2.26; Ru -2.71 -3.10 -2.26; Ru 4.04 -0.80 -2.26; Ru -4.11 2.29 -0.22; Ru -4.09 -0.77 -2.26; Ru 1.37 3.93 -2.26; Ru 2.71 -3.15 -2.26; Ti -1.23 -1.21 4.49; Ti -0.42 1.67 4.49; Ti 1.67 -0.47 4.49; Ti -4.52 -0.26 2.10; Ti 2.05 4.05 2.10; Ti 2.50 -3.80 2.10; Ti -3.65 2.71 2.11; Ti -0.51 -4.53 2.11; Ti 4.19 1.81 2.11; Ru -1.34 2.34 -4.37; Ru -1.35 -2.34 -4.37; Ru 2.70 -0.01 -4.37; Ru -2.71 -0.01 -4.37; Ru 1.35 2.36 -4.37; Ru 1.37 -2.34 -4.37; Ru -2.62 -4.60 -0.12; Ru 5.30 0.03 -0.12; Ru -2.68 4.57 -0.12; Ti -3.32 0.96 4.48; Ti 0.84 -3.36 4.48; Ti 2.51 2.40 4.48; N -1.66 0.47 5.75; N 1.25 1.20 5.75; N 0.43 -1.68 5.75; Ru -4.03 3.88 -2.31; N -4.94 1.44 3.25; N 3.74 3.56 3.25; N 1.23 -5.01 3.25; Ru -5.44 1.55 -2.31; N 5.03 -1.44 3.28; Ru -4.06 -2.34 -4.37; Ru 0.01 4.69 -4.37; Ru 4.06 -2.35 -4.37; Ti 3.75 -2.63 4.49; Ti -2.49 3.85 4.48; Ru -4.05 2.33 -4.40; Ti -2.08 -4.10 4.48; Ti 4.60 0.23 4.48; Ti 5.42 -3.13 2.11; Ru 5.41 -3.12 -2.23; N -0.84 3.36 5.73; N -2.49 -2.42 5.73; N 3.35 -0.96 5.73; Ru -1.34 -0.78 -6.54; Ru 0.00 1.55 -6.54; Ru 1.35 -0.78 -6.54; N 4.15 -4.30 3.28; Ru -2.68 4.68 -4.38; Ru -5.42 -0.02 -4.38; Ti 0.01 0.00 7.01; Ru -5.34 4.67 -0.23; Ru -6.78 2.41 -0.22; Ru -2.69 1.54 -6.53; Ru 0.02 -3.11 -6.53; Ru 2.69 1.56 -6.53; N -3.74 2.64 5.71; N -0.41 -4.57 5.71; N 4.17 1.92 5.71; N 2.50 -3.84 5.72; Ti -2.90 -0.73 6.97; Ti 0.83 2.88 6.97; Ti 2.09 -2.16 6.97; Ti -2.08 2.16 6.98; Ti -0.82 -2.89 6.98; Ti 2.92 0.72 6.98; Ti -5.40 3.12 4.44; Ru -1.34 3.89 -6.54; Ru -2.69 -3.11 -6.54; Ru 4.05 -0.78 -6.54; Ru -4.05 -0.79 -6.54; Ru 1.35 3.91 -6.55; Ru 2.71 -3.12 -6.55; Ru -6.76 3.93 -2.31; Ti 6.68 -1.93 4.49; N -0.46 1.67 8.21; N -1.21 -1.24 8.21; N 1.69 -0.44 8.21; Ru -5.40 4.69 -4.40; Ru -6.77 2.34 -4.40; N 5.42 -3.13 5.73; N 6.26 -0.25 5.72; N 7.07 -3.63 3.28; Ru -4.04 3.90 -6.52; Ru -5.41 1.55 -6.52; Ru 0.00 0.00 -8.68; Ti -4.98 1.44 6.96; Ti 3.75 3.59 6.96; Ti 1.25 -5.04 6.96; Ti 5.02 -1.43 6.97; Ti 5.82 -4.82 4.49; N -3.34 0.95 8.17; N 2.50 2.42 8.17; N 0.86 -3.38 8.17; Ru 5.41 -3.12 -6.55; Ru -1.37 2.32 -8.66; Ru -1.32 -2.35 -8.66; Ru -2.69 -0.03 -8.66; Ru 2.70 0.03 -8.66; Ru 1.33 2.35 -8.66; Ru 1.38 -2.33 -8.66; Ti 4.15 -4.32 6.97; N 4.60 0.26 8.16; N 3.76 -2.62 8.18; Ti -1.74 0.41 9.34; Ti 1.23 1.30 9.34; Ti 0.52 -1.72 9.34; Ru -4.05 2.31 -8.60; Ru -4.04 -2.35 -8.67; Ru -0.01 4.68 -8.67; Ru 4.06 -2.33 -8.67; Ti -2.48 -2.45 9.35; Ti 3.37 -0.93 9.35; Ru -6.76 3.91 -6.52; Ru -2.69 4.67 -8.64; Ru -5.42 0.00 -8.64; N -5.40 3.12 8.13; N 2.89 -5.52 8.16; Ru -8.12 4.70 -4.38; Ti -3.77 2.64 9.31; Ti -0.39 -4.59 9.31; Ti 4.18 1.95 9.31; Ti 2.55 -3.84 9.36; Ti 7.08 -3.63 6.97; N 6.68 -1.95 8.18; N 7.49 -5.29 5.72; Ru -1.32 -0.82 -10.82; Ru -0.04 1.56 -10.82; Ru 1.38 -0.74 -10.82; N 5.80 -4.81 8.18; Ru -5.38 4.69 -8.60; Ru -6.78 2.36 -8.60; Ru -2.78 1.48 -10.79; Ti 5.41 -3.12 9.35; Ru 0.12 -3.16 -10.79; Ru 2.68 1.67 -10.79; Ti 6.23 -0.28 9.36; Ru -1.37 3.88 -10.80; Ru -2.67 -3.13 -10.80; Ru 4.06 -0.76 -10.80; Ru -4.12 -0.82 -10.79; Ru 1.36 3.97 -10.79; Ru 2.77 -3.17 -10.79; Ti 4.54 -5.99 9.35; Ru -4.03 3.84 -10.69; Ru -5.47 1.57 -10.69; Ru 5.42 -3.13 -10.78; N 8.75 -4.11 8.16; Ru -8.10 4.69 -8.64; Ti 7.47 -5.25 9.36; Ru -6.71 3.95 -10.69"}, "run_times": ["relaxations with the learned potential PET-MAD, which propose the guest's sites, 3 runs (96 to 187 atoms): 154 to 164 s each on 16 vCPUs (AMD EPYC, Intel Xeon).", "r²SCAN relaxation, 4 runs (96 to 97 atoms): 98 to 695 s each on 8 vCPUs (AMD EPYC).", "r²SCAN single point, with a search for lower electronic states, in the DFT code, 2 runs (96 to 187 atoms): 32 to 138 s each on one H200.", "r²SCAN single point, with a search for lower electronic states, in the DFT code, 7 runs (96 to 187 atoms): 1,429 to 3,122 s each on 16 vCPUs (AMD EPYC, Intel Xeon).", "PBEsol stresses of the perfect crystal, for its lattice, in the DFT code (2 atoms): 13 s on 16 vCPUs (AMD EPYC).", "PBEsol single point, with a search for lower electronic states, in the DFT code, 2 runs (96 atoms): 429 to 504 s each on 8 vCPUs (AMD EPYC).", "RPBE stresses of the perfect crystal, for its lattice, in the DFT code (2 atoms): 13 s on 16 vCPUs (AMD EPYC).", "RPBE single point, with a search for lower electronic states, in the DFT code, 2 runs (96 atoms): 429 to 504 s each on 8 vCPUs (AMD EPYC).", "r²SCAN relaxation, 9 runs (187 atoms): 325 to 774 s each on 16 vCPUs (AMD EPYC, Intel Xeon, Intel Xeon 6975P-C).", "r²SCAN single point, with a search for lower electronic states, in the DFT code, in which at least one calculation stopped for want of memory, 2 runs (187 atoms): 102 to 1,266 s each on 16 vCPUs (AMD EPYC, Intel Xeon 6975P-C).", "r²SCAN single point, with a search for lower electronic states, in the DFT code, 4 runs (187 to 188 atoms): 106 to 146 s each on one H100.", "PBEsol single point, with a search for lower electronic states, in the DFT code, 5 runs (187 to 188 atoms): 43 to 76 s each on one H100.", "RPBE single point, with a search for lower electronic states, in the DFT code, 5 runs (187 to 188 atoms): 43 to 86 s each on one H100.", "r²SCAN relaxation, 4 runs (187 to 188 atoms): 936 to 1,819 s each on 32 vCPUs (AMD EPYC, Intel Xeon 6975P-C).", "r²SCAN relaxation (187 atoms): 62 s on one H100.", "r²SCAN single point, with a search for lower electronic states, in the DFT code (187 atoms): 5,261 s on 32 vCPUs (Intel Xeon)."]}